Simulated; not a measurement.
{"subject": "Diffusion of one Re adatom on monolayer WS₂", "series": ["Adatoms on monolayer WS₂, in which the adatom changes", "Re adatoms on free-standing monolayers, in which the monolayer changes"], "substrate": "The cell has W₁₆S₃₂ and one adatom, in 12.68 × 12.68 Å at 60°, and is 18.6 Å high. The sheet is free-standing, with no atom held, and its unstrained r²SCAN+rVV10 lattice constant is 3.170 Å. The clean slab was relaxed in each semilocal method, also from one random shake, which found nothing lower by over 0.02 eV.", "method": {"r²SCAN+rVV10": "Plane-wave PAW in the DFT code, with a cutoff of 450 eV (the middle of a smooth one), 2 × 2 k-points centred on Γ, Gaussian smearing of 0.01 eV extrapolated to zero, and a dipole correction. Spin is collinear, with a free moment. Each site and saddle is converged to 0.03 eV/Å on DFT's own forces, and each saddle's DFT curvature along its path is negative or nearly zero, unless a doubt says otherwise. Forces had an SCF tolerance of 1e-6 eV an atom, which is looser than the default. Each energy had the default, and the program's search for lower electronic states.", "rev-vdW-DF2": "Converged in the same way at its own lattice constant (+0.1%), with a cutoff of 420 eV. r²SCAN+rVV10's points didn't give its barriers, so it had a search of its own, from those paths.", "PBEsol": "Converged in the same way at its own lattice constant (-0.8%), with a cutoff of 420 eV. r²SCAN+rVV10's points didn't give its barriers, so it had a search of its own, from those paths.", "HSE06+D3(BJ)": "Single points on r²SCAN+rVV10's structures, at 420 eV, with the search for lower electronic states. D3 has its published weights, under which its coefficients can jump along a path, so the barriers are HSE06's without it. Only each route's highest saddle was repeated.", "search": "The learned potential PET-MAD-S v1.6.0 and then PET-OMat-S v1.0.0, corrected to this case's 47 r²SCAN+rVV10 points, proposed the structures. From 6 unlike places it found 2 sites and traced 1 path between sites. Exchange with the surface's atoms isn't covered. Every energy here is DFT's, but which sites a saddle joins, and the stability of each point in other directions, rest on that corrected potential.", "left_out": "The energies have no zero-point or thermal part, and no spin–orbit coupling. The cell is neutral, and the surface has no defects but those named."}, "known_errors": ["Against 87 measured barriers on flat faces, mostly of metals, r²SCAN+rVV10's median error is 26% (0.08 eV), more often too high than too low, which misses our mark of 20%. Between cases that share an adatom or a substrate and differ by over 0.1 eV, it has the right order in 169 of 186 pairs, with a mean error of 47% of the mean difference. The measurements have errors too, and those of different laboratories sometimes differ severalfold. Only 9 of them aren't on metals (Ge(001), Si(001), TiO2(110), graphene), and there the median error is 31% (0.09 eV), or 26% in PBEsol.", "Against 26 measured adsorption energies of metal atoms, nearly all on metals, r²SCAN+rVV10's median error is 26% (0.53 eV; always guessing the measured median gives 15%), and it binds too strongly in 21. That misses our mark of 10%.", "A harder search from other starts, begun on another potential, was made for 10 random cases of this sort. It changed 1 of 8 barriers by over 0.03 eV (+0.03 eV), and 1 more had a value in only one of the searches. Rearranged structures are only met by chance, and it met one over 0.1 eV below the usual search's lowest in none of those cases. In one its lowest site was 0.4 eV (15%) higher.", "In 5 random cases on sheets, a wider cell changed barriers by a mean of 0.01 eV (2% of their mean size) and at most 0.02 eV, and adsorption energies by a mean of 0.03 eV (1% of their mean size) and at most 0.08 eV. In 1 case the larger cell gave no barrier."], "meanings": "An adsorption energy is from the clean slab and the free atom, and is negative where the atom binds. A barrier for hopping is the highest saddle on the lowest route that was found from the adatom's lowest site to a copy of it, less that site's energy. A structure counts as rearranged, and not as a site, if an atom of the slab has left its place, or if the adatom lies over 2 Å below where it would touch the slab from above (by covalent radii).", "doubts": ["Some of these results are doubtful; see the notes after them."], "energies_eV": {"barrier for hopping, in the easiest direction": {"r²SCAN+rVV10": 0.623, "rev-vdW-DF2": 1.018, "HSE06": 0.409}, "adsorption energy": {"r²SCAN+rVV10": -1.143, "rev-vdW-DF2": -1.361, "PBEsol": -2.019, "HSE06+D3(BJ)": -1.075}, "adsorption energy in the rearranged structure": {"r²SCAN+rVV10": -3.011}}, "not_found": ["PBEsol has no barrier for hopping in the easiest direction, as it didn't converge on a saddle at the top of the path."], "agreement_between_methods": ["The barrier for hopping spans 0.609 eV among these 3 methods, or 89% of their mean size.", "The adsorption energy spans 0.944 eV among these 4 methods, or 67% of their mean size.", "They agree on the sign of each energy that more than one of them gives."], "rates_per_second": {"about": "At 25, 100, 250 and 400 °C, for crossing one copy of that saddle from the site that its barrier counts from, by transition-state theory with no tunnelling or recrossing. Every method takes r²SCAN+rVV10's prefactors, which treat the adatom alone, on a held slab, as a quantum harmonic oscillator. The prefactors haven't been checked against measurements, and an error of 0.1 eV in a barrier changes a rate 49-fold at 25 °C and 5.6-fold at 400 °C.", "hopping, in the easiest direction": {"prefactor": "3.3e13, 3.3e13, 3.2e13, 3.2e13 (from vibrations of 3.7, 3.7 and 4.8 THz at the site, and 1.1 and 1.9 THz across the saddle)", "r²SCAN+rVV10": "9.8e2, 1.3e5, 3.2e7, 6.9e8", "rev-vdW-DF2": "2.1e-4, 5.8e-1, 5.0e3, 7.6e5", "HSE06": "4.1e6, 9.8e7, 3.7e9, 2.8e10", "fastest_over_slowest": "2.0e10, 1.7e8, 7.4e5, 3.6e4"}}, "routes_in_r²SCAN+rVV10": {"barrier for hopping, in the easiest direction": "Routes of this height span the whole plane. On the corrected potential one of them has 1 move, of 3.2 Å, and advances by (3.2, 0.0) Å."}, "sites_and_saddles_in_r²SCAN+rVV10": {"lowest site": {"place": "the site above W", "nearest_neighbours_A": "3 S at 2.23, 1 W at 2.86", "height_over_the_clean_slab's_outermost_atom_A": 1.25, "most_displaced_atom_of_the_slab": "S, by 0.06 Å", "adatom's_Bader_charge_e": 0.58, "adatom's_Hirshfeld_moment_muB": 1.79, "cell's_moment_muB": 3.0, "highest_filled_and_lowest_empty_level_at_the_sampled_k_points_from_the_vacuum_eV": {"r²SCAN+rVV10": [-4.87, -4.19], "HSE06+D3(BJ)": [-4.99, -3.83]}, "atoms_around_the_adatom_A": "Re 0.00 0.00 0.00; S -1.62 0.94 -1.21; S 0.00 -1.87 -1.20; S 1.62 0.94 -1.21; W 0.00 0.00 -2.86; S -3.17 -1.83 -1.25; S 3.17 -1.83 -1.25; S 0.00 3.66 -1.25"}, "saddle of the hop": {"energy_over_the_lowest_site_eV": 0.623, "place": "0.4 Å from a hexagon's centre", "nearest_neighbours_A": "2 S at 2.61, 1 S at 3.03", "height_over_the_clean_slab's_outermost_atom_A": 2.06, "most_displaced_atom_of_the_slab": "S, by 0.04 Å", "adatom's_Bader_charge_e": 0.41, "adatom's_Hirshfeld_moment_muB": 4.73, "cell's_moment_muB": 5.0, "highest_filled_and_lowest_empty_level_at_the_sampled_k_points_from_the_vacuum_eV": {"r²SCAN+rVV10": [-4.25, -3.66], "HSE06+D3(BJ)": [-4.2, -3.42]}, "adatom's_rough_share_of_the_motion_along_the_path": 0.97, "atoms_around_the_adatom_A": "Re 0.00 0.00 0.00; S -1.56 -0.46 -2.05; S 1.56 -0.46 -2.05; S 0.00 2.24 -2.04; S 0.00 -3.23 -2.06; W 0.00 -1.40 -3.62; W -1.58 1.36 -3.62; W 1.58 1.36 -3.62"}, "other site 1": {"energy_over_the_lowest_site_eV": 0.611, "place": "a hexagon's centre", "nearest_neighbours_A": "3 S at 2.70", "height_over_the_clean_slab's_outermost_atom_A": 2.04, "most_displaced_atom_of_the_slab": "S, by 0.04 Å", "adatom's_Bader_charge_e": 0.42, "adatom's_Hirshfeld_moment_muB": 4.73, "cell's_moment_muB": 5.0, "highest_filled_and_lowest_empty_level_at_the_sampled_k_points_from_the_vacuum_eV": {"r²SCAN+rVV10": [-4.22, -3.64]}, "atoms_around_the_adatom_A": "Re 0.00 0.00 0.00; S -1.55 -0.89 -2.02; S 0.00 1.80 -2.02; S 1.56 -0.89 -2.02; W 0.00 -1.83 -3.60; W -1.58 0.92 -3.60; W 1.59 0.92 -3.60; S 0.00 -3.66 -2.04; S -3.17 1.84 -2.04; S 3.18 1.84 -2.04"}, "rearranged structure": {"energy_over_the_lowest_site_eV": -1.868, "nearest_neighbours_A": "1 S at 2.11, 1 S at 2.45, 1 W at 2.55, 1 S at 2.60, 1 W at 2.61, 1 W at 2.98", "height_over_the_clean_slab's_outermost_atom_A": 0.24, "most_displaced_atom_of_the_slab": "S, by 2.06 Å, with its neighbours 1 Re at 2.11 Å", "adatom's_Bader_charge_e": 0.53, "adatom's_Hirshfeld_moment_muB": 0.61, "cell's_moment_muB": 1.0, "highest_filled_and_lowest_empty_level_at_the_sampled_k_points_from_the_vacuum_eV": {"r²SCAN+rVV10": [-5.18, -4.5]}, "atoms_around_the_adatom_A": "Re 0.00 0.00 0.00; S 0.85 -0.80 1.76; S -0.99 2.23 -0.22; W 0.61 1.49 -1.98; S -2.54 -0.47 -0.25; W -1.07 -1.42 -1.91; W 2.03 -1.27 -1.78; S 2.17 2.34 -0.35; S -1.04 -3.20 -0.31; W -2.58 1.37 -1.82; S 0.53 -0.42 -3.44; S 3.66 -0.40 -0.26; S 2.10 -3.13 -0.25"}}, "in_the_other_searches": {"rev-vdW-DF2": {"lowest site": {"place": "the site above W", "nearest_neighbours_A": "3 S at 2.23, 1 W at 2.85", "size_of_the_adatom's_moment_muB": 1.68}, "saddle of the easiest hop": {"place": "0.3 Å from a hexagon's centre", "nearest_neighbours_A": "1 S at 2.92, 1 S at 3.04, 1 S at 3.21", "size_of_the_adatom's_moment_muB": 4.86}}, "PBEsol": {"lowest site": {"place": "the site above W", "nearest_neighbours_A": "3 S at 2.21, 1 W at 2.82", "size_of_the_adatom's_moment_muB": 1.66}}}, "clean_surface": {"band_edges_on_a_Γ_centred_3x3_mesh_from_the_vacuum_eV": {"r²SCAN+rVV10": [-5.95, -3.98], "HSE06+D3(BJ)": [-6.12, -3.79]}, "the_same_at_the_k_points_of_the_adatom's_runs,_which_can_miss_the_edges": {"r²SCAN+rVV10": [-5.98, -3.7], "HSE06+D3(BJ)": [-6.19, -3.47]}}, "free_atom": {"moment_muB": {"r²SCAN+rVV10": 5.0, "rev-vdW-DF2": 5.0, "PBEsol": 5.0, "HSE06+D3(BJ)": 5.0}}, "notes_on_the_results": {"doubts": ["The search met a structure in which the atom has gone beneath the surface, or displaced or reacted with its atoms, and which is 1.87 eV lower in r²SCAN+rVV10, 1.94 eV lower in rev-vdW-DF2 and 1.65 eV lower in PBEsol. So any barriers are those of a metastable adatom, and the barrier to that structure, which wasn't calculated, may be lower.", "In r²SCAN+rVV10, rev-vdW-DF2 and HSE06+D3(BJ) the spin differs between a site and its saddle. The barrier assumes that it changes freely, and a crossing of the two states elsewhere on the path could lie higher."]}, "run_times": ["r²SCAN+rVV10 scan of a sheet's lattice constant in the DFT code (3 atoms): 13 s on 8 vCPUs (AMD EPYC).", "r²SCAN+rVV10 relaxation of a clean slab (48 atoms): 66 s on 16 vCPUs (AMD EPYC).", "search for sites and paths on the learned potential PET-MAD-S v1.6.0 (49 atoms): 125 s on 8 vCPUs (Intel Xeon).", "r²SCAN+rVV10 single points that steer the search in the DFT code, 7 runs (49 atoms): 10 to 24 s each on one H100.", "search for sites and paths on the learned potential PET-OMat-S v1.0.0, corrected to the DFT points so far, 12 runs (49 atoms): 90 to 372 s each on 8 vCPUs (AMD EPYC, Intel Xeon).", "r²SCAN+rVV10 points that settle a minimum, and its search for lower states, in the DFT code, 3 runs (49 atoms): 39 to 67 s each on one H100.", "r²SCAN+rVV10 points that settle a saddle, and its search for lower states, in the DFT code (49 atoms): 83 s on one H100.", "r²SCAN+rVV10 single point of a clean slab, with the search for lower states, in the DFT code (48 atoms): 67 s on 16 vCPUs (AMD EPYC).", "r²SCAN+rVV10 states of a free atom in the DFT code (1 atoms): 34 s on 8 vCPUs (AMD EPYC).", "r²SCAN+rVV10 single point of a clean slab, for its band edges, in the DFT code (48 atoms): 16 s on 32 vCPUs (Intel Xeon).", "r²SCAN+rVV10 single points for the adatom's vibrations in the DFT code, 2 runs (49 atoms): 19 to 59 s each on one H100.", "rev-vdW-DF2 scan of a sheet's lattice constant in the DFT code (3 atoms): 23 s on 8 vCPUs (AMD EPYC).", "rev-vdW-DF2 relaxation of a clean slab, 2 runs (48 atoms): 11 to 73 s each on 16 vCPUs (AMD EPYC, Intel Xeon 6975P-C).", "rev-vdW-DF2 single point of a clean slab, with the search for lower states, in the DFT code (48 atoms): 62 s on 16 vCPUs (Intel Xeon).", "rev-vdW-DF2 states of a free atom in the DFT code (1 atoms): 17 s on 8 vCPUs (AMD EPYC).", "rev-vdW-DF2 points that settle a minimum, and its search for lower states, in the DFT code, 2 runs (49 atoms): 29 to 42 s each on one H100.", "rev-vdW-DF2 points that settle a saddle, and its search for lower states, in the DFT code, 5 runs (49 atoms): 35 to 117 s each on one H100.", "rev-vdW-DF2 single points that steer the search in the DFT code, 6 runs (49 atoms): 14 to 26 s each on one H100.", "PBEsol scan of a sheet's lattice constant in the DFT code (3 atoms): 12 s on 8 vCPUs (AMD EPYC).", "PBEsol relaxation of a clean slab, 2 runs (48 atoms): 9 to 92 s each on 16 vCPUs (AMD EPYC, Intel Xeon).", "PBEsol single point of a clean slab, with the search for lower states, in the DFT code (48 atoms): 34 s on 16 vCPUs (AMD EPYC).", "PBEsol states of a free atom in the DFT code (1 atoms): 11 s on 8 vCPUs (AMD EPYC).", "PBEsol points that settle a minimum, and its search for lower states, in the DFT code, 3 runs (49 atoms): 22 to 60 s each on one H100.", "PBEsol points that settle a saddle, and its search for lower states, in the DFT code, 3 runs (49 atoms): 28 to 64 s each on one H100.", "PBEsol single points that steer the search in the DFT code, 4 runs (49 atoms): 13 to 22 s each on one H100.", "HSE06+D3(BJ) single point of a clean slab, with the search for lower states, in the DFT code (48 atoms): 701 s on 32 vCPUs (AMD EPYC 9755).", "HSE06+D3(BJ) states of a free atom in the DFT code (1 atoms): 40 s on 8 vCPUs (AMD EPYC 9755).", "HSE06+D3(BJ) single point of a clean slab, for its band edges, in the DFT code (48 atoms): 32 s on 32 vCPUs (Intel Xeon).", "HSE06+D3(BJ) single points, with the search for lower states, in the DFT code (49 atoms): 59 s on one H100."]}